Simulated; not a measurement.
{"formula": "C12H10Mn2N4O10", "space_group": "P2_1/c", "property": "refractive index and optical absorption", "method": {"name": "r²SCAN+rVV10 by independent particles, moved to HSE06's gap, without excitons, local fields, phonons or spin–orbit coupling", "program": "dft", "known_error": "We have no test on magnets, and in our tests on 54 other crystals with direct gaps over 1.2 eV, it missed the refractive index measured below the gap by 3% on average."}, "notes": ["The onsets share the error of HSE06's gap. In our tests on eight chalcogenides of divalent manganese, HSE06 missed the measured gap by 0.3 eV on average, and was about 1 eV too narrow in the one oxide.", "Coordinates of k are in the reciprocal axes of the conventional cell.", "The remaining notes are on the crystal's structure and ground state.", "Without a U, the gap in r²SCAN+rVV10 of a compound with moments on an open d shell can be several times too narrow.", "r²SCAN+rVV10 can choose the wrong magnetic order, or give one to a crystal that really has none."], "caution": "Some of these results are doubtful; see the notes after them.", "values": {"refractive_index_at_long_wavelengths": 1.7, "electronic_permittivity": 2.89, "refractive_index_at_589_nm": 1.73, "refractive_index_at_589_nm_by_polarisation": {"nearly perpendicular to the bc plane": 1.55, "at 3° from c": 1.81, "along b": 1.83}, "birefringence_at_long_wavelengths": 0.254, "birefringence_at_589_nm": 0.278, "abbe_number": 25, "onset_of_direct_absorption_at_1_per_μm_eV": 3.17, "onset_above_band_gap_eV": 0.01, "onset_of_direct_absorption_at_10_per_μm_eV": 4.76, "direct_absorption_at_589_nm_per_μm": 0, "efficiency_of_an_ideal_solar_cell_0.5_μm_thick_by_direct_absorption_percent": 2.7}, "structure": {"cell": {"a": 7.373, "b": 11.158, "c": 10.814, "beta": 121.44}, "sites": [["Mn", "4e", 0.2025, 0.1745, 0.4848], ["C", "4e", 0.2058, 0.1573, 0.7735], ["C", "4e", 0.2293, 0.0728, 0.8905], ["C", "4e", 0.2509, 0.6167, 0.4746], ["C", "4e", 0.2669, 0.0516, 0.1129], ["C", "4e", 0.2698, 0.5718, 0.6004], ["C", "4e", 0.4106, 0.5477, 0.9635], ["O", "4e", 0.1353, 0.6496, 0.1126], ["O", "4e", 0.1532, 0.2368, 0.28], ["O", "4e", 0.2276, 0.5154, 0.9323], ["O", "4e", 0.244, 0.1155, 0.682], ["O", "4e", 0.4613, 0.6487, 0.9411], ["N", "4e", 0.2354, 0.5442, 0.371], ["N", "4e", 0.2426, 0.1243, 0.0067], ["H", "4e", 0.1627, 0.5982, 0.0511], ["H", "4e", 0.1881, 0.6054, 0.2051], ["H", "4e", 0.2516, 0.7119, 0.4557], ["H", "4e", 0.2774, 0.0955, 0.2059], ["H", "4e", 0.2862, 0.6313, 0.6846]], "relaxed_in": "r²SCAN+rVV10", "starting_structure": "a measured one from the Crystallography Open Database"}, "ground_state": {"method": "r²SCAN+rVV10", "program": "dft", "energy_above_hull_meV_per_atom": 176, "magnetic_order": "antiferromagnetic"}, "notes_on_the_results": {"notes": ["Every transition is moved up by 1.72 eV, which makes the least direct gap 3.17 eV, as in HSE06. That is also its band gap, to within 0.02 eV.", "The transition across r²SCAN+rVV10's least direct gap, at a point near k = (0.14, 0.06, −0.5), is weak: its Kane energy 2|p|²/m is 0.02 eV, as a mean over polarisations. That is summed over the 2 transitions within about 0.03 eV of the lowest. No transition at that point up to 3.0 eV higher has a mean Kane energy of 1 eV.", "The polarisations' onsets lie close together: their spread, from where one reaches 1 per μm to where all do, is 0.05 eV.", "Up to 10 eV, the mean ε₂, smoothed by 0.1 eV, has 5 peaks, of which the lowest in energy and the most prominent are 0.61 at 4.9 eV, 3.7 at 6.7 eV, 2.3 at 8.1 eV and 2.2 at 9.6 eV.", "Sunlight (AM1.5G) offers 1.2 mA/cm² above the band gap of 3.16 eV, of which a film 500 nm thick on a mirror, with no reflection at its front, absorbs 1.0. With only the radiative loss of a perfect absorber with that gap, a film's efficiency would be 2.7%. That is as uncertain as the absorption near the edge.", "The shift exceeds the gap that it corrects, so the strength of the absorption near the edge is uncertain. Where that absorption is strong, the index is uncertain too, even at long wavelengths. In a magnet one shift for all transitions is crude, and those within an ion's own shell, which colour many such crystals, are missing. Local fields would lower the index and the absorption most for light polarised perpendicular to its layers. In our tests on four layered semiconductors, that index less the one within the layers was 0.2 to 0.6 too high, so a large birefringence may be half the real one, and a small one many times too small or of the wrong sign.", "The remaining notes are on the crystal's structure and ground state.", "Its volume ends 5% smaller than in the measured structure from which it began. The calculation leaves out thermal and zero-point expansion."]}, "run_times": {"this_property": ["HSE06 single point with band energies (76 atoms, 12 k-points, bands at 7 k-points, spin-polarised): 2.4 min on 32 vCPUs (AMD EPYC).", "r²SCAN+rVV10 single point with independent-particle optics (76 atoms, 60 k-points, 371 bands, k·p interpolation between the k-points, spin-polarised): 4.9 min on 16 vCPUs (AMD EPYC).", "r²SCAN+rVV10 single point with independent-particle optics (76 atoms, 60 k-points, 1 k-point for the optics, 111 empty bands, spin-polarised): 6.1 min on 16 vCPUs (AMD EPYC).", "Together these used 4.2 vCPU-hours."]}}